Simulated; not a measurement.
{"material": "amorphous Ta₈₉Y₁₁ oxide", "nominal_atomic_percent": {"O": 70.5, "Ta": 26.25, "Y": 3.24}, "how_its_cells_were_made": "The learned potential PET-MAD-S 1.6 cooled 6 melts of about 102 atoms (starting temperature 4100 to 4500 K) at 91 to 99 K/ps, with its pressure corrected to DFT's, to 45% of their starting temperature, and then to 300 K in a few ps. VASP, in r²SCAN+rVV10 without spin, then relaxed each glass's atoms and volume at 0 K. Springs kept the hot anions from pairing. So fast a quench leaves more disorder than a real glass has, and the composition may really crystallise or unmix.", "cell": "Number 4 of 6. One cell's values scatter about the glass's.", "atoms_in_the_cell": {"O": 72, "Ta": 27, "Y": 3}, "structure": {"method": "A learned potential's quench, last relaxed in r²SCAN+rVV10 by our DFT code.", "cubic_cell_side_angstrom": 11.175, "positions_angstrom": {"O": [[3.35, 6.66, 9.35], [10.05, 3.05, 6.28], [9.8, 6.81, 1.35], [1.97, 1.2, 9.43], [7.77, 1.61, 7.41], [7.4, 4.79, 5.91], [1.17, 7.77, 1.23], [10.56, 0.49, 7.96], [4.53, 8.16, 6.5], [4.35, 5.47, 6.05], [2.84, 9.14, 4.68], [5.33, 11.16, 9.05], [8.75, 10.82, 5.99], [5.18, 4.91, 1.14], [1.7, 11.0, 3.31], [5.51, 8.31, 8.76], [1.04, 2.77, 7.44], [0.32, 8.44, 7.17], [8.67, 4.02, 8.13], [9.81, 1.87, 1.7], [6.29, 5.91, 3.99], [10.41, 9.18, 4.68], [4.52, 10.89, 5.98], [9.4, 0.07, 3.14], [4.51, 7.42, 0.66], [5.64, 8.6, 2.7], [10.07, 8.8, 10.86], [7.0, 0.87, 1.3], [1.98, 5.17, 2.63], [7.09, 11.1, 3.71], [10.47, 4.5, 1.9], [1.82, 6.82, 5.75], [6.94, 9.85, 7.51], [8.0, 0.13, 9.71], [0.56, 0.4, 0.59], [4.45, 11.12, 3.12], [9.14, 9.32, 8.29], [8.28, 2.25, 4.46], [4.87, 1.98, 10.94], [0.96, 7.46, 9.87], [6.97, 6.16, 9.04], [1.27, 3.78, 4.68], [0.55, 9.95, 9.48], [7.14, 7.22, 6.78], [2.8, 4.03, 9.89], [2.73, 1.85, 4.57], [7.47, 8.38, 10.42], [7.96, 9.48, 1.87], [7.69, 3.49, 2.23], [11.04, 1.28, 4.43], [7.78, 8.32, 4.42], [5.99, 2.87, 5.81], [1.78, 0.39, 6.34], [1.14, 2.24, 2.32], [3.96, 6.74, 3.45], [0.53, 5.32, 8.25], [2.51, 9.82, 0.26], [8.39, 4.87, 11.07], [9.71, 6.65, 5.91], [1.03, 5.23, 0.14], [8.82, 5.66, 3.67], [5.55, 10.34, 0.37], [4.3, 3.76, 3.64], [11.02, 9.79, 2.07], [7.3, 6.71, 1.55], [3.12, 9.98, 8.31], [0.2, 6.85, 3.66], [3.04, 3.23, 1.19], [7.19, 2.53, 10.11], [10.75, 3.04, 9.76], [5.44, 4.35, 9.48], [9.32, 7.0, 8.8]], "Ta": [[7.92, 6.54, 5.09], [6.36, 0.76, 10.48], [8.06, 2.96, 6.14], [7.46, 4.34, 9.6], [6.01, 10.33, 2.28], [2.42, 3.42, 3.11], [10.7, 3.71, 8.09], [8.22, 1.66, 2.58], [3.15, 11.1, 4.49], [0.06, 0.5, 2.54], [8.53, 8.17, 0.74], [8.77, 0.04, 7.93], [8.73, 5.06, 1.86], [8.67, 10.0, 4.39], [0.02, 7.61, 5.37], [0.95, 2.17, 5.59], [4.35, 3.74, 11.03], [10.72, 8.23, 8.87], [1.51, 11.12, 8.27], [1.76, 5.71, 9.67], [5.01, 9.94, 7.5], [3.44, 7.44, 5.12], [0.52, 6.18, 1.89], [5.35, 6.67, 2.05], [0.71, 9.55, 0.39], [5.43, 4.42, 4.95], [7.57, 8.05, 8.47]], "Y": [[4.11, 8.97, 10.41], [1.16, 2.47, 0.02], [5.03, 6.25, 8.06]]}}, "density": {"method": "The volume that VASP's r²SCAN+rVV10 gave after the learned potential's quench.", "known_error": "It was 4% from the measured density (root mean square) in 45 oxide glasses and dense films.", "g_per_cm3": 7.5}, "thermal_conductivity": {"method": "Calculated by the harmonic theory of Allen and Feldman, in r²SCAN+rVV10 without spin, by our plane-wave PAW DFT code. That relaxed the cell's atoms again at its volume, to 0.003 eV/Å, and found its force constants by perturbation theory, at 500 eV and Γ. They were interpolated to 4×4×4 wavevectors, with the long-ranged forces of the Born charges. A mode's diffusivity sums its couplings to the others by the heat flux, and we gave that sum's delta function a Gaussian's standard deviation of 1.1 meV, which is four spacings of the lower half of the modes. The modes have Bose–Einstein statistics, and the structure is frozen at every temperature. Anharmonicity, the long free paths of sound waves, any electrons' heat and a film's interfaces are left out.", "known_error": "It usually reads low, and it failed its check on films. For about 55 bulk oxide glasses at room temperature, it gave a median 0.8 of the measured value, and 0.65 to 1.1 for eight in ten. About a quarter of those were measured as diffusivities, which we multiplied by our own heat capacities. For 19 oxide and nitride films the median was 0.8 too, but that range was 0.5 to 1.6, and it predicted the changes between one laboratory's films no better than assuming none. In–Zn and In–Ga–Zn oxides read 0.45 to 0.75, and no oxide of Hf or Zr could be checked. Other temperatures are nearly unchecked, and the cold values can be much lower still, as Si₃N₄'s was at 100 K.", "at_300_k_w_per_m_k": 0.73, "along_x_y_and_z_at_300_k_w_per_m_k": [0.695, 0.694, 0.799], "by_temperature_w_per_m_k": {"100 K": 0.39, "150 K": 0.52, "200 K": 0.612, "250 K": 0.68, "300 K": 0.73, "400 K": 0.795, "500 K": 0.834, "600 K": 0.858}}, "dielectric_response": {"method": "Perturbation theory in r²SCAN+rVV10 by our DFT code, on a shifted 2×2×2 mesh, with the ions' part from the harmonic modes at Γ. One soft mode can dominate that part in a cell.", "known_error": "These weren't themselves checked against measurements. In 356 oxide cells both constants were a median 2% above those of a method in VASP, whose static constant erred by about 25% against measured oxides. That one was 1.6 to 1.8 times too high for five of nine films with much La or Zr, and only 0.4 to 0.6 of the four highest measured constants, those of Nb₂O₅, SrTa₂O₆, LaLuO₃ and a bismuth borate.", "electronic_dielectric_constant": 4.35, "static_dielectric_constant": 22.9, "mean_born_charges_e": {"O": -2.53, "Ta": 6.27, "Y": 4.21}}, "run_times": ["r²SCAN+rVV10 relaxation, perturbation theory with a field and Allen–Feldman sums in our DFT code (102 atoms): 691 s on 16 vCPUs (AMD EPYC)."]}